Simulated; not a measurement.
{"film": "amorphous In–Zn oxide (In:Zn = 1:1)", "defect": "one added H", "method": "Plane-wave PAW DFT in VASP 6.6.1, with the potentials In_d, Ga_d_GW, Zn, O and H, at 450 eV, in a periodic amorphous cell of about 72 metal atoms, made self-consistent at the one k-point (¼, ¼, ¼). Each run begins with a rough one in PBEsol, which in a charged cell gives a BRMIX warning, as it starts from neutral atoms. Every run is a single point at a structure that r²SCAN relaxed in our DFT code, in a cell that a learned potential had quenched. A defect's structure is a minimum from a search about one site. It needn't be the lowest there, nor its charge the stable one. The cell has one defect for about 100 O, and a uniform background cancels any charge. Its O are matched to the perfect film's by the least movement, which also names any vacant site, and a distance from the defect is from the nearest of that site and its H. r²SCAN and LAK are meta-GGAs, and HSE06 is a screened hybrid. A shift is a core electron's binding energy, as XPS sees it, less its element's mean in the perfect cell. An initial-state shift has no hole, and is that of the depth of r²SCAN's 1s level, for the metals too. A shift with the hole comes from the cost in total energy of taking an electron from one atom's O 1s, In 3d, Ga 2p or Zn 2p shell and out of the cell, while the valence electrons relax, without spin, and the atoms and the other core electrons are held. That cost less the 1s level's depth is set against its mean over eight O, or two atoms of that metal, drawn at random from the perfect cell, and the difference is added to the initial-state shift. A defect's cell is aligned with the perfect one on the levels of the half of the atoms that lie furthest from the defect. The atoms described are any hydroxyl's O, the nearest metal to any H on metal and, where electrons are trapped, the nearby metal or pair of metals whose spheres gain most s electrons in r²SCAN. Beside an H, those must also match the metals that hold the electrons in our DFT code. If that leaves no O or no metal, the most changed one is added, which is that within 4 Å whose 1s level the defect moves most, up or down. In, Ga and Zn count as bonded to O within 2.65, 2.35 and 2.5 Å, and to H within 2.45, 2.2 and 2.25, and H to O within 1.3.", "film's_making": "The film is modelled by 7 cubic, periodic and stoichiometric cells of 162 atoms, with no surface and no hydrogen of their own. A learned potential cooled each from a melt, at 10 K/ps from 1,900 to 700 K, at no pressure. 5 more of this film's cells were dropped for beginning to crystallise. r²SCAN relaxed the cells to zero pressure, though a cube keeps a shear stress of about 1 GPa, and aged them: it put a vacancy (neutral, and +2) or a proton at each O, or a hydride beside each metal atom, relaxed, undid that and relaxed again, and kept any form that was over 0.04 eV lower with no O–O or metal–metal bond. A wider search can still find lower ones. A sputtered or ALD film isn't made so, and its structure may differ.", "known_errors": "An initial-state shift can have the wrong sign beside a defect: in our first 450 or so defects, r²SCAN's hole added 0.4 to 1.0 eV at a hydroxyl, and took 0.3 to 1.0 eV from a metal with trapped electrons, 0.2 ± 0.1 from a hydride's metal and 0.1 ± 0.2 from an O beside a vacancy. Beside a charged defect that was alone, with no free carriers, the shifts would be roughly 0.2 eV higher for each positive charge and lower for each negative one, which can be 100% of them, and that isn't added. The few drawn atoms leave the zero of the shifts with a hole unsure by about 0.04 eV, or 8% of a shift of 0.5 eV. In five defects' cells, a cutoff of 600 eV or four k-points moved r²SCAN's shifts by at most 0.01 eV, or 2% of their mean size. Between gases, such shifts were within about 5% of those of PySCF with all electrons, though each metal had only two or three gases. No larger cell was tried, and no second code has repeated a film.", "lab_check": "Against hydroxyls' measured O 1s shifts in eight crystalline hydroxides and oxyhydroxides, r²SCAN's were 14% (0.16 eV) off on average, mostly too small, which passes our bar of 25%. LAK's and HSE06's were 12% off. In amorphous InGaZnO₄, ZnGa₂O₄ and ZnAl₂O₄, seven separations of O 1s from a metal's line, less the same in that metal's own oxide, were 92% (0.23 eV) off in r²SCAN, which misses that bar, though the sources themselves scatter by 0.1 to 0.3 eV. The shifts of metal–metal bonds in GaSe and InSe had the right sign and were 33% too small, but are too few for a test. No shift at a vacancy or a hydride was checked.", "series": "XPS shifts: added H atoms in amorphous In–Zn oxide (In:Zn = 1:1)", "cell": {"name": "cell 1, site 97", "atoms_with_no_defect": "In36 Zn36 O90", "side_Å": 12.82, "film's_density_g/cm³": 6.32}, "charge": "+1", "hydrogen_is": "a hydroxyl", "atoms_within_4_Å_of_the_defect_or_described_below,_by_their_numbers_in_this_cell,_xyz_in_Å": "H 162: 0.00 0.00 0.00; O 146: -0.51 -0.42 -0.71; O 78: -0.93 2.23 0.09; In 16: -2.29 0.79 -0.64; In 9: -0.45 -2.55 -0.45; O 112: 1.14 -2.27 1.07; O 118: 1.02 0.74 2.51; O 139: 1.62 1.39 -1.93; In 13: 1.48 -0.59 -2.44; O 97: -2.10 0.54 2.17; In 34: -0.73 2.16 2.18; Zn 38: 1.26 -1.16 2.74; In 15: 0.64 3.08 -1.03; O 85: 1.22 -2.57 -1.76; O 81: -1.68 -2.82 1.32; O 135: 3.44 -0.51 0.69; In 2: 2.88 1.33 1.69; O 117: 2.18 2.86 0.47; In 21: -1.93 -1.38 2.88; In 31: 2.82 -2.59 -0.15; O 130: -0.13 -0.88 -3.82; O 143: -2.59 1.11 -2.74", "about_this_form": ["The film doesn't go back once this defect is undone, so its changes include a lasting rearrangement."], "atoms": [{"line": "O 1s of atom 146", "is": "a hydroxyl's O", "neighbours_(and_how_many_O_each_metal_has)": "In at 2.15 Å (6 O), In at 2.16 Å (5 O), In at 2.64 Å (6 O); H at 0.970 Å", "from_the_defect_Å": 0.97, "in_the_perfect_film": "In at 2.02 Å (5 O), In at 2.06 Å (6 O), In at 2.16 Å (5 O)", "moved_from_there_Å": 0.24, "initial-state_shift_in_r²SCAN_eV": 1.3, "of_which_the_change_from_the_perfect_film_eV": 1.48, "shift_with_the_hole_eV": {"r²SCAN": 2.15, "LAK": 2.34, "HSE06": 2.2}}, {"line": "In 3d of atom 31", "is": "the most changed metal within 4 Å", "neighbours": "O at 2.10, 2.16, 2.17, 2.18, 2.28 and 2.32 Å; nearest metal Zn at 3.10 Å", "from_the_defect_Å": 3.83, "in_the_perfect_film": "O at 2.09, 2.12, 2.17, 2.20, 2.23 and 2.35 Å; nearest metal Zn at 3.07 Å", "moved_from_there_Å": 0.12, "initial-state_shift_in_r²SCAN_eV": 0.11, "of_which_the_change_from_the_perfect_film_eV": 0.29, "shift_with_the_hole_eV": {"r²SCAN": 0.15, "LAK": 0.16, "HSE06": 0.15}}], "other_atoms_within_4_Å": {"columns": "the atom (and its neighbours), its distance from the defect in Å, its initial-state shift in r²SCAN, and the change in that from the perfect film, in eV", "rows": ["O 78 (In3, was In3Zn) 2.42 -0.15 -0.27", "In 16 (5 O) 2.51 0.42 0.13", "In 9 (6 O) 2.63 -0.27 0.10", "O 112 (In3Zn) 2.76 0.01 0.10", "O 118 (In2Zn2) 2.81 0.20 -0.04", "O 139 (In3) 2.88 -0.20 -0.09", "In 13 (6 O, was 5 O) 2.91 0.08 0.16", "O 97 (In2Zn) 3.06 0.12 0.16", "In 34 (6 O) 3.15 -0.10 -0.11", "Zn 38 (4 O) 3.23 0.11 0.15", "In 15 (6 O) 3.31 -0.31 -0.12", "O 85 (In3Zn) 3.35 0.21 -0.03", "O 81 (In3Zn) 3.54 -0.01 0.03", "O 135 (In4) 3.55 -0.10 -0.09", "In 2 (5 O) 3.59 0.09 -0.04", "O 117 (In3Zn) 3.63 0.04 -0.04", "In 21 (5 O) 3.73 0.07 0.04", "O 130 (In2Zn2) 3.92 -0.13 -0.04", "O 143 (In2Zn2) 3.93 0.50 -0.04"]}, "initial-state_shifts_in_r²SCAN_of_the_cell's_89_O_other_than_a_hydroxyl's": {"mean_change_from_the_perfect_film_of_the_11_within_4_Å_eV": -0.03, "greatest_eV": {"here": 0.63, "at_the_same_sites_in_the_perfect_film": 0.59}, "number_over_+0.8_eV": {"here": 0, "at_the_same_sites_in_the_perfect_film": 0}}, "rough_addition_to_the_shifts_beside_the_defect_if_it_were_alone,_with_no_background_or_free_carriers,_as_a_point_charge_in_the_film's_calculated_static_permittivity_eV": 0.18, "mean_seconds_for_one_hole_on_16_vCPUs,_with_the_last_two_starting_from_r²SCAN's_orbitals": {"the start in PBEsol": 246, "r²SCAN": 501, "LAK": 458, "HSE06": 2352}, "run_times": ["r²SCAN ground state, with core levels and field gradients, in VASP, 2 runs (162 to 163 atoms): 546 to 642 s each on 16 vCPUs (Intel Xeon).", "single points with a core hole in r²SCAN, then LAK, then HSE06, in VASP, 2 runs (163 atoms): 2,957 to 4,163 s each on 16 vCPUs (AMD EPYC, Intel Xeon).", "LAK ground state, with core levels and field gradients, in VASP (163 atoms): 884 s on 16 vCPUs (AMD EPYC).", "HSE06 ground state, with core levels and field gradients, in VASP (163 atoms): 3,690 s on 16 vCPUs (AMD EPYC)."]}